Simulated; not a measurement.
{"formula": "ScSbSe3", "space_group": "P2_1/m", "property": "point defect", "of": {"defect": "N on Se's site", "site": ["Se", "2e", 0.7772, 0.25, 0.5095]}, "method": {"name": "HSE06 supercell at one k-point, with the atoms held where r²SCAN+rVV10 left them after a search in PBEsol, and corrected for its size", "program": "VASP 6.6.1, with our DFT code for the band gap and the permittivities, and pydefect 0.10.1 for the correction", "known_error": "Only two deep acceptors' levels were checked, which were 0.06 and 0.13 eV deeper than measured."}, "notes": ["Only the nearest neighbours are listed, so longer bonds may be left out.", "A shallow level's depth isn't the hybrid's own, since the model takes its mass and permittivity from the study in r²SCAN.", "The remaining notes are on the crystal's structure and ground state.", "Without spin–orbit coupling, a narrow gap in r²SCAN+rVV10 of a compound of Sb, Te, Hg or Tl can be too wide as well as too narrow."], "caution": "Some of these results are doubtful; see the notes after them.", "structure": {"cell": {"a": 7.007, "b": 3.888, "c": 9.657, "beta": 89.94}, "sites": [["Sc", "2e", 0.0688, 0.25, 0.326], ["Sb", "2e", 0.4195, 0.25, 0.7017], ["Se", "2e", 0.0876, 0.25, 0.8323], ["Se", "2e", 0.397, 0.25, 0.1587], ["Se", "2e", 0.7772, 0.25, 0.5095]], "relaxed_in": "r²SCAN+rVV10", "starting_structure": "a calculated one from the Alexandria database"}, "values": {"host_band_gap_eV": 1.13, "stable_charges": [0, -1], "transition_levels": [{"charges": "0/-1", "above_valence_band_eV": 0.03, "below_conduction_band_eV": 1.1, "kind": "shallow acceptor"}]}, "ground_state": {"method": "r²SCAN+rVV10", "program": "our DFT code", "energy_above_hull_meV_per_atom": 27, "magnetic_order": "none"}, "notes_on_the_results": {"notes": ["Charges from +1 to −1 were calculated, in a supercell of 50 atoms whose images lie 10.5 Å apart. There, at one mean-value k-point, away from Γ, VASP relaxed twelve defect structures with PBEsol, and then, with r²SCAN+rVV10, the best at each charge that the defect held. A relaxation stops, often at its first step in the second functional, once it is predicted to gain under 4 meV more in the first or 8 meV in the second, and that gain is counted. One that runs out of steps may have up to 50 meV left. The size correction (after Kumagai and Oba) uses a static permittivity of 8 to 26 by axis. Of three sites it is on the one that is lowest at a charge of −1, by 0.08 and 0.35 eV in PBEsol. Its other charges were started only there, and on another site its levels may differ.", "VASP then ran HSE06 on two of the defect's structures and on the perfect cell, with the atoms held. Those are the states that were stable in r²SCAN or might become so, and the hybrid hasn't tested any other charge. The valence-band top is the perfect cell's highest level, moved by r²SCAN's step from its k-point to the true top, and the gap of 1.1 eV is HSE06's by our DFT code. These values leave out spin–orbit coupling, which narrows the ground state's gap by 0.04 eV.", "As the Fermi level rises through the gap, the defect's charge goes from 0 to −1. (0/−1) is shallow: no deeper state of its hole was found, and a hydrogen-like model with a calculated band mass of 0.59 free-electron masses binds it by roughly 0.028 eV. No positive state was found to be stable in the gap.", "Counting from the valence-band top, the study from r²SCAN+rVV10's energies, in the same gap, has (0/−1) shallow, about 0.028 eV from the valence-band top by a hydrogen-like model.", "At a charge of −1, it has 3 Sc at 2.05 Å, where Se had 3 Sc at 2.70 to 2.73 Å and 3 Sb at 3.13 Å (of which 3 Sb are now 3.39 to 3.55 Å away), and lies 0.7 Å off the site.", "In HSE06 some of the charge is in a band at a charge of 0, so that state is left out.", "These further numbers aren't settled. A state at a charge of 0 isn't counted, since some of the charge is in a band. If it is counted, then by HSE06's own states, at 0 and −1, (0/−1) lies 0.19 eV inside the valence band. The energy of so spread a hole depends on the cell. At its one k-point, the perfect crystal's highest filled level lies 0.36 eV below the valence-band top, and the hole gains up to 0.10 eV by exchange with itself."]}, "run_times": {"this_property": ["Our DFT code, r²SCAN single point, 2 runs (10 atoms): 7 s (36 k-points) and 13 s (144 k-points) on 4 vCPUs (AMD EPYC).", "Our DFT code, r²SCAN single point with band energies (10 atoms, 96 k-points, bands at 139 k-points): 12 s on 16 vCPUs (AMD EPYC).", "Our DFT code, r²SCAN single point with band energies, 2 runs (10 atoms): 13 s (72 k-points, bands at 4 k-points) and 18 s (96 k-points, bands at 40 k-points) on 4 vCPUs (AMD EPYC).", "Our DFT code, HSE06 single point with band energies (10 atoms, 72 k-points, bands at 2 k-points): 2.9 min on 16 vCPUs (AMD EPYC).", "Our DFT code, r²SCAN DFPT Γ-point phonons, permittivity and Born charges with their ground state (10 atoms, 96 k-points, further k-points of its own for the field's response): 82 s on 16 vCPUs (AMD EPYC).", "pydefect, finite-size charge corrections, 12 runs: 2 s each on 4 vCPUs, summing to 24 s.", "Its runs, timed or not, include those on the perfect crystal, and the semilocal search for the defect's structures."]}}